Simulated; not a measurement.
{"formula": "Ni2ZrAl", "space_group": "Fm-3m", "property": "plasma frequency and Fermi velocity", "method": {"name": "r²SCAN", "program": "The DFT code and BoltzTraP2 26.3.1", "known_error": "In our tests on 28 metals, its plasma frequencies missed the measured ones by 13% in the median and were mostly too high, most of all in the magnets Fe and FeSn, at 1.7 and 2.6 times the measured."}, "notes": ["BoltzTraP2 interpolated the bands from 120 irreducible k-points. The sums over the Fermi surface are at 300 K, without spin–orbit coupling. The plasma frequency is Drude's, unscreened. All electrons are taken to have one mean free path λ, which isn't calculated. Correlations that make electrons heavier are left out.", "The remaining notes are on the crystal's structure and ground state.", "A real form can lie above another if it is made at high pressure or temperature. DFT can also misrank two forms, as r²SCAN puts rutile above anatase, and hcp Co above bcc."], "caution": "The crystal's structure or ground state is in some doubt; see the notes after the results.", "values": {"plasma_frequency_eV": 4.57, "rms_fermi_velocity_1e5_m_per_s": 3.8, "resistivity_times_mean_free_path_1e-16_ohm_m2": 9.42}, "structure": {"cell": {"a": 6.083}, "sites": [["Ni", "8c", 0.25, 0.25, 0.25], ["Zr", "4a", 0, 0, 0], ["Al", "4b", 0.5, 0.5, 0.5]], "relaxed_in": "r²SCAN", "starting_structure": "a calculated one from the Materials Project"}, "ground_state": {"method": "r²SCAN", "program": "dft", "energy_above_hull_meV_per_atom": 31, "magnetic_order": "none"}, "notes_on_the_results": {"notes": ["The remaining notes are on the crystal's structure and ground state.", "The crystal lies 31 meV per atom above another structure of this formula, one from OQMD in space group P6_3/mmc."]}, "run_times": {"this_property": ["r²SCAN single point with band energies, 3 runs (4 atoms, 9×9×9 k-mesh): from 6 s (bands at 56 k-points) to 9 s (bands at 320 k-points) on 4 vCPUs (AMD EPYC), summing to 21 s.", "BoltzTraP2, band interpolation and Boltzmann transport, 2 runs (4 atoms, 3 bands): 5 s (56 irreducible k-points) and 5 s (120 irreducible k-points) on 4 vCPUs (Intel Xeon).", "Together these used 2.1 vCPU-minutes."]}}